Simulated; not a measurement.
{"formula": "BaPdO3", "space_group": "R-3m", "property": "Bader charges", "method": {"name": "r²SCAN, with Bader's analysis of the density", "program": "our DFT code", "known_error": "In our tests on over 100 crystals, our DFT code's and VASP's mean charges of an element differed by 0.01 e in the median, and by about 0.3 e at most, in perchlorates, where our DFT code's match a calculation with all the electrons."}, "notes": ["Sites are numbered by element in the order of the structure's list, and are given only where an element's atoms differ by 0.05 e or more.", "A Bader charge is not an oxidation state: in a salt it's usually smaller, and in an alloy it also counts how the atoms share the space.", "Our own script averages the atoms' charges, and gives any maximum of the density on a bond between two like atoms of a non-metal or metalloid to those atoms."], "caution": "The crystal's structure or ground state is in some doubt; see the notes after the results.", "values": {"mean_charges_e": {"Ba": 1.63, "Pd": 1.44, "O": -1.02}, "charges_of_unlike_sites_e": {"Pd1": 1.38, "Pd2": 1.47, "O1": -1.14, "O2": -0.96}, "mean_basin_volumes_Å3": {"Ba": 23.2, "Pd": 10.7, "O": 12.8}}, "structure": {"cell": {"a": 5.758, "c": 22.634}, "sites": [["Ba", "3a", 0, 0, 0], ["Ba", "6c", 0, 0, 0.2289], ["Pd", "3b", 0, 0, 0.5], ["Pd", "6c", 0, 0, 0.3833], ["O", "9e", 0.5, 0, 0], ["O", "18h", 0.1511, 0.8489, 0.5592]], "relaxed_in": "r²SCAN", "starting_structure": "a calculated one from the Alexandria database"}, "ground_state": {"method": "r²SCAN", "program": "our DFT code", "energy_above_hull_meV_per_atom": 57, "magnetic_order": "none"}, "notes_on_the_results": {"notes": ["The remaining notes are on the crystal's structure and ground state.", "The crystal lies 57 meV per atom above another structure of this formula, one built by analogy with a form of BaMnO₃, in space group P6_3cm.", "In our tests on compounds of Rh, Ir, Pd, Pt or Au with oxygen or a halogen, so narrow a gap in r²SCAN was typically 45 to 65% narrower than HSE06's, which may itself be too wide."]}, "run_times": {"this_property": ["Our DFT code, r²SCAN single point with Bader charges (15 atoms, 196 k-points): 27 s on 4 vCPUs (Intel Xeon)."]}}